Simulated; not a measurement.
{"formula": "Ba3ZnPtO6", "space_group": "R-3c", "property": "point defect", "of": {"defect": "La on Ba's site"}, "method": {"name": "HSE06 supercell at one k-point, with the atoms held where r²SCAN left them after a search in PBEsol, and corrected for its size", "program": "VASP 6.6.1, with our DFT code for the band gap and the permittivities, and pydefect 0.10.1 for the correction"}, "notes": ["Charges from +1 to −1 were calculated, in a supercell of 66 atoms whose images lie 10.1 Å apart. There, at one mean-value k-point, away from Γ, VASP relaxed eleven defect structures with PBEsol, and then, with r²SCAN, the best at each charge that the defect held. A relaxation stops, often at its first step in the second functional, once it is predicted to gain under 4 meV more in the first or 8 meV in the second, and that gain is counted. One that runs out of steps may have up to 50 meV left. The size correction (after Kumagai and Oba) uses a static permittivity of 15.1 to 15.2 by axis.", "Where La has a partly filled d or f shell, its levels are less sure, since its structures and spins come from semilocal functionals, and a hybrid too can misplace such a shell.", "This La has its usual valence at a charge of +1, so at −1 the last electrons may be trapped on the host's atoms beside it. Only the nearest neighbours are listed, so longer bonds may be left out.", "In such a compound of Pt, HSE06's gap may be too wide as well as too narrow, and the levels' depths err with it.", "The remaining notes are on the crystal's structure and ground state.", "In our tests on compounds of Rh, Ir, Pd, Pt or Au with oxygen or a halogen, the gap in r²SCAN was typically 30 to 50% narrower than HSE06's, which may itself be too wide.", "With spin–orbit coupling a gap in r²SCAN is usually too narrow, so it needn't be nearer the real one than the gap without."], "caution": "Some of these results are doubtful; see the notes after them.", "structure": {"cell": {"a": 10.118, "c": 11.49}, "sites": [["Ba", "18e", 0.3621, 0, 0.25], ["Zn", "6a", 0, 0, 0.25], ["Pt", "6b", 0, 0, 0], ["O", "36f", 0.0161, 0.1619, 0.3856]], "relaxed_in": "r²SCAN", "starting_structure": "a guess, made by putting other elements into another crystal's structure, and relaxing or resizing it with learned potentials"}, "values": {"host_band_gap_eV": 4.31, "stable_charges": null, "transition_levels": [{"charges": "+1/-1", "above_valence_band_eV": null, "below_conduction_band_eV": null}]}, "ground_state": {"method": "r²SCAN", "program": "our DFT code", "energy_above_hull_meV_per_atom": 0, "magnetic_order": "none"}, "notes_on_the_results": {"notes": ["VASP then ran HSE06 on three of the defect's structures and on the perfect cell, with the atoms held. Those are the states that were stable in r²SCAN or might become so, with any other spin that lay lowest in PBEsol but that neither of the two could hold, and the hybrid hasn't tested any other charge. The valence-band top is the perfect cell's highest level, moved by r²SCAN's step from its k-point to the true top, and the gap of 4.3 eV is HSE06's by our DFT code. These values leave out spin–orbit coupling, which narrows the ground state's gap by 0.10 eV.", "The study in r²SCAN has these doubts. At a charge of −1, but for the move of the conduction-band bottom to HSE06's, electrons are bound hardly more deeply than in the perfect crystal, if at all, and may lie on the host. So that charge isn't counted. Whether a charge more negative than +1 is stable isn't known, since that turns on an energy that this method can't give. The hybrid ran only on its structures, so a level beside a charge of −1 isn't settled here either.", "As the Fermi level rises through the gap, the defect's charge seems to go from +1 to −1. (+1/−1) isn't settled, and came out 2.67 eV above the valence-band top and 1.64 eV below the conduction-band bottom. It takes more than one electron at once (negative U), and there the charge 0 lies 0.11 eV higher.", "Counting from the valence-band top, the study from r²SCAN's energies, in the same gap, has (+1/−1) at 2.76 eV. Not all of that study's levels are settled.", "At a charge of +1, it has 8 O at 2.47 to 2.79 Å, where Ba had 8 O at 2.62 to 2.85 Å. At a charge of −1, it has 8 O at 2.14 to 2.88 Å, where Ba had 8 O at 2.62 to 2.85 Å, and one O atom has moved 0.8 Å towards the defect's site."], "on_the_method": {"known_error": "Twenty donors' levels were 0.13 eV from measured ones on average, but the eight deeper than 0.1 eV were 0.3 off and the worst 1.2."}}, "run_times": {"this_property": ["Our DFT code, r²SCAN single point (22 atoms, 32 k-points): 15 s on 4 vCPUs (Intel Xeon).", "Our DFT code, HSE06 single point with band energies (22 atoms, 3×3×3 k-mesh, bands at 1 k-point): 57 s on 16 vCPUs (Intel Xeon).", "Our DFT code, r²SCAN single point with band energies (22 atoms, 54 k-points, bands at 4 k-points): 23 s on 4 vCPUs (Intel Xeon).", "Our DFT code, r²SCAN DFPT Γ-point phonons, permittivity and Born charges with their ground state (22 atoms, 32 k-points, further k-points of its own for the field's response): 36 s on 16 vCPUs (AMD EPYC).", "pydefect, finite-size charge corrections, 12 runs: 2 to 3 s each on 4 vCPUs, summing to 31 s.", "Its runs, timed or not, include those on the perfect crystal, and the semilocal search for the defect's structures."]}}